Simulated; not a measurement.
{"capacitor": "A film of wurtzite Al₀.₇₅Sc₀.₂₅N (0001), 8 cation planes thick, at the polar bulk's lattice, between Ta-ended TaC(111) electrodes", "model": "It's a periodic stack at 0 K, which starts as one domain with abrupt, coherent interfaces, though the search may move their outermost anions. One slab of the electrode joins the film's top to the next image's bottom, which shorts the capacitor. The cell's area is 35.9 Å², each plane has 4 of the film's cations, and the electrodes are strained onto it. The alloy is one ordered arrangement, with the same composition in every layer, and its rarer cations in zigzag chains of neighbours across the film, so its gap can differ from a random alloy's. Unless a change is named, the film starts stoichiometric, in whole bilayers. Polarisation is counted from the flat, layered form's, so it points to the metal-polar face.", "method": "Plane-wave PAW DFT in VASP 6.6.1 at 520 eV, with 4 irreducible k-points, Gaussian smearing of 0.15 eV and no spin. For each face the learned potential PET-MAD proposed structures, from a basin-hopping search of the registry and the outermost atoms' places, at one orientation of the electrode. Where it found several low ones, they were ranked by three DFT steps each, in a film of 6 cation planes whose middle was held as in the bulk. The whole stack's atoms and its third cell vector were then relaxed in r²SCAN+rVV10, with PET-MAD proposing the steps. Every other method is a single point on that structure. A barrier is the distance from the Fermi level to the film's band edge, extrapolated to its outermost cations along the straight line of the electrostatic potential at its middle's atoms, whose slope is the field. In a polar (001) fluorite that line is fitted with a tail from each face, which falls to 31% a plane, so its field is the one that the middle would have without the faces' distortions. r²SCAN+rVV10's edges are those of a crystal that repeats the film's middle, on a Γ-centred mesh and without spin–orbit coupling. Each other method's edges are those, moved by its difference from r²SCAN+rVV10 in the bulk. r²SCAN+rVV10, PBEsol, LDA and RPBE, whose gaps are too small, are each self-consistent in the whole stack, as is TASK, whose gap is wider. The values with HSE06's edges keep r²SCAN+rVV10's potential and Fermi level in the stack. The polarisation is the Berry phase of the crystal that repeats the middle, and the displacement field adds the electrons' response to the film's field, by PBEsol's optical permittivity. A layer's offset is null where it lacks a fifth or more of the bulk's anions. A contact is a pair within 1.2 times the sum of its covalent radii, and isn't a bond where anions lie between two metals.", "known_errors": "These ideal interfaces miss our marks against measured ones, which are rough, oxidised and full of defects. Our 52 barriers with HSE06's edges are a mean of 0.6 eV (28%) off, counting three that we couldn't calculate as wholly wrong, and their changes between electrodes 0.47 eV (94%), with 71% of signs right. In GaN the Fermi level always came out too near the valence band, by up to 1.2 eV. In our own tests, HSE06 in the whole stack differed from its edges alone by a mean of 0.15 eV, and by up to 0.7 (25%). An electrode twice as thick moved two stacks' barriers by up to 0.07 eV (3%), and Quantum ESPRESSO matched VASP's PBEsol barriers to a mean of 0.01 eV (under 1%). The barriers' changes on switching also miss our mark. Eight are a mean of 0.7 eV (130%) from measured ones, which is worse than guessing no change. SrRuO₃'s screening length on BaTiO₃ is 2.1 and 3.4 times two measured ones. An electrode twice as thick moved two stacks' changes by 0.05 eV (14 and 10%). Faces of nearly the same energy can have very different barriers, and the search can miss a lower one. Between HfO₂, Hf₀.₅Zr₀.₅O₂ and ZrO₂ on one electrode, beyond the usual shift between those films, 30% of the barriers differed by over 0.25 eV (14% of their mean), and the worst by 2.5 eV, which can reverse the change on switching. So such a difference may come from the face that was found, and not from the film or electrode.", "the_film's_bulk": {"lattice": "stress-free", "atoms_in_its_cell": 16, "that_cell's_r²SCAN+rVV10_edges_A": [6.427, 6.459, 4.997], "angles_deg": [90.0, 90.0, 120.2], "gaps_eV": {"r²SCAN+rVV10": 4.12, "PBEsol": 3.58, "LDA": 3.53, "RPBE": 3.74, "TASK": 4.78, "HSE06": 5.05}, "the_polar_phase's_r²SCAN+rVV10_polarisation_across_the_film_uC_per_cm2": 117.3, "its_PBEsol_optical_permittivity": 5.38}, "the_electrodes": {"crystal": "rock-salt TaC", "face": "Ta-ended TaC(111)", "r²SCAN+rVV10_bulk_a_b_c_A": [4.454, 4.454, 4.454], "principal_strains_to_fit_the_film_percent": [2.5, 1.9], "atomic_planes": 7, "atoms_in_its_first_plane": {"Ta": 4}}, "on_switching": {"about": "The downward state is the upward one inverted. Each polarity has its own lowest interfaces, so these include any change in their bonding or registry, which a real electrode may not follow. The effective screening length is ε₀ times the barrier's change over the displacement field's, and is negative where that bonding outweighs the imperfect screening.", "either_electrode": {"electron_barrier_with_the_polarisation_pointing_away_less_towards_it_eV": {"the_methods_agree_in_sign": "yes", "PBEsol_on_a_finer_k-mesh": 0.85, "r²SCAN+rVV10_with_spin": 0.91}}}, "polarised_upwards": {"outcome": "It stays polar, with 96% of the bulk's polarisation across its middle.", "between_the_outermost_cation_planes_A": 17.4, "barriers_at_the_bottom_and_top_eV": {"HSE06's edges on r²SCAN+rVV10's line-up": {"for_electrons": [1.99, 1.07], "for_holes": [2.92, 3.84]}, "r²SCAN+rVV10": {"for_electrons": [1.65, 0.73], "for_holes": [2.33, 3.25]}, "PBEsol": {"for_electrons": [1.39, 0.56], "for_holes": [2.05, 2.89]}, "LDA": {"for_electrons": [1.34, 0.52], "for_holes": [2.06, 2.87]}, "RPBE": {"for_electrons": [1.48, 0.65], "for_holes": [2.12, 2.95]}, "TASK": {"for_electrons": [1.95, 0.96], "for_holes": [2.69, 3.68]}, "PBEsol_on_a_finer_k-mesh": {"for_electrons": [1.39, 0.54], "for_holes": [2.05, 2.9]}, "r²SCAN+rVV10_with_spin": {"for_electrons": [1.64, 0.72], "for_holes": [2.34, 3.26]}}, "r²SCAN+rVV10_in_the_middle": {"upward_polarisation_of_its_structure_at_no_field_uC_per_cm2": 113.1, "upward_displacement_field_uC_per_cm2": 110.6, "strain_across_the_film_percent": -0.6}, "r²SCAN+rVV10_cation_planes_from_the_bottom": {"height_A": [0.0, 2.5, 4.98, 7.47, 9.95, 12.44, 14.93, 17.4], "cations'_offset_above_their_layer's_anions_A": [0.51, 0.53, 0.52, 0.52, 0.52, 0.53, 0.53, 0.51], "that_offset_in_the_bulk_A": [0.55, 0.55, 0.55, 0.55, 0.55, 0.55, 0.55, 0.55], "states_at_the_Fermi_level_per_eV_and_cation": [0.069, 0.005, 0.00073, 9.3e-05, 0.00012, 0.00077, 0.0052, 0.019], "cations'_mean_Bader_charge_e": [2.24, 2.26, 2.26, 2.26, 2.26, 2.26, 2.26, 1.73]}, "r²SCAN+rVV10_interfaces": {"bottom": {"outermost_cations_to_the_electrode's_first_plane_A": 2.62, "that_plane's_buckling_A": 0.02, "outermost_non-metals'_heights_beyond_those_cations_A": {"N": [0.45, 0.5, 0.54, 0.54]}, "contacts_from_the_film_to_the_electrode": [{"pair": "N–Ta", "per_nm2": 11.1, "shortest_and_mean_A": [2.09, 2.11]}, {"pair": "Sc–Ta", "per_nm2": 8.4, "shortest_and_mean_A": [3.17, 3.17]}, {"pair": "Al–Ta", "per_nm2": 25.1, "shortest_and_mean_A": [3.21, 3.23]}], "Bader_charge_of_the_electrode's_nearer_half_e_per_nm2": 3.8, "outermost_non-metals'_mean_Bader_charges_e": {"N": -2.13}, "search": "Of 192 structures relaxed on PET-MAD, no other was distinct and low enough to try in DFT."}, "top": {"outermost_cations_to_the_electrode's_first_plane_A": 2.33, "that_plane's_buckling_A": 0.07, "outermost_non-metals'_heights_beyond_those_cations_A": {"N": [-0.58, -0.57, -0.57, -0.33]}, "contacts_from_the_film_to_the_electrode": [{"pair": "N–Ta", "per_nm2": 2.8, "shortest_and_mean_A": [2.62, 2.62]}, {"pair": "Al–Ta", "per_nm2": 25.1, "shortest_and_mean_A": [2.9, 2.93]}, {"pair": "Sc–Ta", "per_nm2": 8.4, "shortest_and_mean_A": [3.12, 3.12]}], "Bader_charge_of_the_electrode's_nearer_half_e_per_nm2": 0.99, "outermost_non-metals'_mean_Bader_charges_e": {"N": -2.26}, "search": "PET-MAD relaxed 192 structures, and DFT tried 2. In J/m² over the chosen one they had 0.00, 0.08 in r²SCAN+rVV10, roughly, and 0.00, 0.12 on PET-MAD."}}, "r²SCAN+rVV10_structure": {"formula": "Sc8N32Al24Ta16C12", "cell_A": [[6.427, 0.0, 0.0], [-3.246, 5.584, 0.0], [0.044, -3.726, 29.814]], "only_these_atoms_are_printed": "those from 0.7 Å inside the outermost cations' planes to 3.7 Å outside", "atoms_x_y_z_A": "Ta 3.19 3.74 -2.63; Ta 4.84 0.92 -2.63; Ta -0.01 3.72 -2.62; Ta 1.58 0.92 -2.61; N 4.70 1.01 -0.54; N 3.21 3.59 -0.54; N -0.03 3.72 -0.50; N 1.70 0.99 -0.45; Sc 3.15 5.57 -0.03; Al 1.60 2.80 0.00; Al 3.23 0.00 0.01; Al 4.79 2.79 0.02; N 1.61 2.98 16.82; N -1.60 2.80 16.83; N 0.13 5.51 16.84; N 3.11 5.54 17.07; Sc 1.68 0.98 17.22; Al 0.00 3.74 17.44; Al 4.81 0.97 17.48; Al 3.22 3.70 17.48; Ta -3.24 5.58 19.68; Ta -0.01 5.57 19.74; Ta -1.60 2.79 19.74; Ta 1.61 2.80 19.75; C 1.62 0.92 20.91; C 4.84 0.92 20.93; C 3.21 3.71 20.93; C 0.00 3.71 20.94"}}, "run_times": ["r²SCAN+rVV10 relaxation of the film's bulk crystal in VASP (16 atoms): 2,029 s on 32 vCPUs (AMD EPYC).", "r²SCAN+rVV10, PBEsol, LDA, RPBE, TASK band edges of the film's bulk crystal in VASP (16 atoms): 119 s on 32 vCPUs (AMD EPYC).", "HSE06 band edges of the film's bulk crystal in VASP (16 atoms): 1,373 s on 32 vCPUs (AMD EPYC).", "r²SCAN+rVV10 Berry phases and PBEsol optical permittivity of the film's bulk crystal in VASP (16 atoms): 1,141 s on 32 vCPUs (AMD EPYC).", "r²SCAN+rVV10 relaxation of an electrode's bulk crystal in VASP (8 atoms): 668 s on 16 vCPUs (AMD EPYC).", "search for an interface's structure with the learned potential PET-MAD, 2 runs (60 atoms): 212 to 228 s each on 32 vCPUs (AMD EPYC, Intel Xeon).", "first relaxation of a capacitor with the learned potential PET-MAD, 3 runs (76 to 92 atoms): 13 to 17 s each on 8 vCPUs (AMD EPYC).", "r²SCAN+rVV10 relaxation of a capacitor in VASP, with steps from PET-MAD, 3 runs (76 to 92 atoms): 738 to 1,650 s each on 32 vCPUs (AMD EPYC, Intel Xeon).", "r²SCAN+rVV10 single point of a capacitor in VASP, with Bader charges by critic2 (92 atoms): 497 s on 32 vCPUs (AMD EPYC).", "PBEsol, LDA, RPBE single points of a capacitor in VASP (92 atoms): 348 s on 32 vCPUs (AMD EPYC).", "PBEsol single point of a capacitor in VASP (92 atoms): 346 s on 32 vCPUs (Intel Xeon).", "r²SCAN+rVV10 single point of a capacitor with spin in VASP (92 atoms): 704 s on 32 vCPUs (AMD EPYC).", "TASK single point of a capacitor in VASP (92 atoms): 416 s on 32 vCPUs (Intel Xeon).", "r²SCAN+rVV10 band edges and Berry phase of a crystal that repeats the film's middle in VASP (16 atoms): 83 s on 32 vCPUs (Intel Xeon)."]}